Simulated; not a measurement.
{"property": "formation energy and charge levels of a defect in a 2D semiconductor or insulator", "host": "monolayer MoTe₂ (2H)", "formula": "MoTe2", "defect": "Be on a site of Mo", "symbol": "Be_Mo", "series": ["Atoms on a site of Mo, in monolayer MoTe₂, with what is put in changing", "Monolayers with Be on the site of a cation, with the host changing"], "method": "Plane-wave PAW DFT in our DFT code, on a free-standing monolayer that repeats only in its plane, with no symmetry and no vibrations. r²SCAN+rVV10 made 116 rough relaxations in a cell of 36 sites at one k-point, from different sites, remade bonds, random moves and net spins, and from the lowest neutral shapes among 120 relaxations in a learned potential. The search had no starts from the learned potential PET-MAD. In 3,051 other cases its starts gave a neutral form over 0.1 eV (4% of a typical gap) below the other first starts' in 1.0%, and such a form of another defect in 2.4%. That test covered only neutral states. r²SCAN+rVV10 relaxed the lowest few at each charge in the main cell of 108 sites at Γ, and HSE06, which has no dispersion here, relaxed the lowest few of those, and each charge's shape at the next. r²SCAN+rVV10 also tried HSE06's lowest. rev-vdW-DF2 relaxed only r²SCAN+rVV10's lowest, or failing that HSE06's. Each of these three functionals has its own lattice, which is held. Forces were brought under 0.025 eV/Å. The charges from −2 to +2 were tried. The screened hybrid is a single point on HSE06's structure. It is r²SCAN with a share of exact exchange that follows the sheet's calculated screening, from 5% at short range to 100% at long range. Spin–orbit coupling is only in the values that name it, which are single points with any moment along the normal. Each listed charge's lowest state in the main cell was tested by our DFT code's search for lower electronic states. A charged cell is corrected to a lone defect by our own form of the dielectric-slab correction (after Komsa and others, Phys. Rev. X 4, 031044), with r²SCAN+rVV10's static polarisabilities and the far atoms' potentials.", "lab_check_and_known_error": "This kind missed its lab check for levels, sites and ionisation energies, and passed it for the type of doping. The levels were measured by tunnelling in Mo and W dichalcogenides on substrates, while these sheets are free, and are themselves uncertain by 0.1 to 0.35 eV. With spin–orbit shifts added, HSE06's one-electron levels missed 21 measured depths by 0.30 eV on average (14% of the gap, against a mark of 10%), mostly by being shallower, and ordered 87% of clearly different pairs rightly. Its charge transition levels missed 12 by 0.29 eV (15%), the screened hybrid's by 0.27 (14%), and both ordered only 55% rightly. HSE06 had the measured type of doping in 24 of 26 cases, and the site, shape or spin in 10 of 14, some of them measured on thicker crystals, and two hosts' ionisation energies missed by 3% on average. Before doubtful measurements were set aside those were 25 of 29, 10 of 15 and, for three hosts, 6%. No formation energy was checked against a measurement. In r²SCAN+rVV10, and mostly in Mo and W dichalcogenides, a cell about twice as large moved formation energies and levels by 0.02 eV on average (under 1% of the mean energy or gap), though a shallow carrier's can move by 0.2. In that functional VASP repeated 49 formation energies to 0.02 eV on average (0.7% of their mean size), and 99 levels to under 0.01 eV (0.3% of the gap). In 59 cases from across this kind, a search with three times the starts found an HSE06 state that was over 0.1 eV lower (4% of a typical gap) at 10 of 195 charges, by up to 0.85 eV, though at none in a Mo or W dichalcogenide.", "definitions": "A defect counts as named while its guests stay near their sites and no other atom leaves its own by most of a bond. Other defects of the same atoms, such as swaps, weren't searched in full. Charge transition levels are thermodynamic, between the lowest shapes and spins found at each charge, and include the weakly screened energy of charging a sheet in vacuum. Of the band gaps, only the screened hybrid's and G₀W₀'s have that energy too, so a level just beyond another method's edge (a negative depth) can be inside a free sheet's gap. The screened hybrid's depths can be a few tenths of an eV too large, as its gap is mostly wider than G₀W₀'s and lacks spin–orbit coupling. A substrate or a dielectric would narrow the gap, and make donors and acceptors shallower. A carrier spreads over the cell if its mean weight on the outer half of the atoms is over 60% of that on all. A charge that is only such a carrier isn't counted, and a method that doesn't hold a charge has no value for its levels. A defect that is positive at mid-gap acts as a donor, and one that is negative as an acceptor, while a neutral one may still be a deep trap. There two charges are given where a level lies within 0.1 eV, and a neutral defect's spread carrier counts as given up. The screening length is 2π times the in-plane polarisability. One-electron levels are Kohn–Sham eigenvalues above that method's valence band, aligned by the far atoms with no charge correction. They're among the ten bands on either side of the last filled one, less those that spread over the cell. Without spin or spin–orbit coupling each holds two electrons. HSE06's solid reservoirs have r²SCAN+rVV10's cells, which are scaled to its own minimum unless they hold layers, chains or molecules. In a limit that is rich in one of the host's elements, the monolayer sets the other's, and no further compound is considered. A method in which the monolayer is unstable against its elements has no such limits. Heights count from the bent sheet, and nearest atoms are in Å from the defect's middle, with z along the normal. Moments are Hirshfeld's. A small v is a vacancy.", "notes": ["Be_Mo(+1) has another spin within 0.05 eV in HSE06, so its spin is undecided.", "Be_Mo(-1) is counted, in r²SCAN+rVV10 and the runs that start from it, with a net spin of 3 μB and another shape. There: One Be lies 1.23 Å sideways from a site of Mo, with 4 Te at 2.53 Å and 2 Mo at 2.61 Å. From it, that site's other neighbours are 2 Te at 3.69 Å.", "Be_Mo(-1) has opposed moments in HSE06, which favours them, so it may be a broken-symmetry stand-in for the true spin state. Its largest moment is 0.7 μB there, and 0.5 in r²SCAN+rVV10.", "Be_Mo(-2) has opposed moments in HSE06, which favours them, so it may be a broken-symmetry stand-in for the true spin state. Its largest moment is 0.8 μB there, and 0.6 in r²SCAN+rVV10.", "In HSE06 the level to the charge +2 lies well inside the valence band, and isn't listed.", "In HSE06 the charge +1 is stable over less than 0.15 eV, which is within the method's error.", "In HSE06 the charge -2 is stable over less than 0.15 eV, which is within the method's error."], "host_values": {"lattice_constants_Å": {"HSE06": [3.512], "r²SCAN+rVV10": [3.54], "rev-vdW-DF2": [3.538]}, "bonds_in_HSE06_Å": {"Mo–Te": [2.7]}, "band_gap_eV": {"HSE06": 1.57, "screened hybrid": 1.9, "r²SCAN+rVV10": 1.17, "rev-vdW-DF2": 1.11, "r²SCAN+rVV10 with spin–orbit coupling": 1.04, "G₀W₀ from r²SCAN, on HSE06's structure": 1.67}, "valence_band_from_the_vacuum_eV": {"HSE06": -5.22, "screened hybrid": -5.4, "r²SCAN+rVV10": -5.08, "rev-vdW-DF2": -5.08, "r²SCAN+rVV10 with spin–orbit coupling": -4.95}, "static_screening_length_in_r²SCAN+rVV10_Å": 67.6, "carriers_trapped_by_the_perfect_sheet": {"about": "In the same cells and methods, the sheet with no defect was searched for a pair of holes or of electrons that traps itself, from joined atoms and broken bonds, and in HSE06 for a single carrier, from a few distortions. A positive depth means that they are lower trapped than in the band, and a negative one that the state is metastable. No barrier to trapping was calculated, and none of this was checked against a measurement.", "states": [{"carriers": "an electron", "structure_in_HSE06": "No bond is made or broken. The largest moment is 0.78 μB, on Mo.", "transition": "(0/-1)", "below_the_conduction_band_eV": {"HSE06": -0.06, "screened hybrid": 0.02}}, {"carriers": "two electrons", "structure_in_HSE06": "No bond is made or broken. The largest moment is 0.80 μB, on Mo.", "transition": "(0/-2)", "below_the_conduction_band_eV": {"HSE06": -0.33, "screened hybrid": -0.24}}]}, "formation_energy_eV_per_formula_unit": {"HSE06": -1.0, "r²SCAN+rVV10": -0.66, "rev-vdW-DF2": -0.53}}, "formation_energy_when_neutral_eV": {"from hcp Be and bcc Mo": {"HSE06": 3.19, "r²SCAN+rVV10": 3.13, "rev-vdW-DF2": 3.08}, "on the two limits": "They are lower bounds, since a guest's own compounds with the host's elements may form first, which can raise them by several eV.", "Mo-rich, with Be from hcp Be": {"HSE06": 3.19, "r²SCAN+rVV10": 3.13, "rev-vdW-DF2": 3.08}, "Te-rich, with Be from hcp Be": {"HSE06": 2.19, "r²SCAN+rVV10": 2.47, "rev-vdW-DF2": 2.55}}, "charge_with_the_Fermi_level_at_mid_gap": {"HSE06": "0 or -1", "screened hybrid": "0", "r²SCAN+rVV10": "0", "rev-vdW-DF2": "0"}, "charges_stable_within_the_gap": {"HSE06": [1, 0, -1, -2], "screened hybrid": [1, 0, -1, -2]}, "charge_transition_levels": [{"transition": "(+1/0)", "from_the_vacuum_eV": {"HSE06": -5.09, "screened hybrid": -5.06, "r²SCAN+rVV10": -5.08, "rev-vdW-DF2": -5.09, "r²SCAN+rVV10 with spin–orbit coupling": -5.05}, "above_the_valence_band_eV": {"HSE06": 0.12, "screened hybrid": 0.34, "r²SCAN+rVV10": 0.0, "rev-vdW-DF2": -0.01, "r²SCAN+rVV10 with spin–orbit coupling": -0.1}, "below_the_conduction_band_eV": {"HSE06": 1.45, "screened hybrid": 1.56, "r²SCAN+rVV10": 1.17, "rev-vdW-DF2": 1.12, "r²SCAN+rVV10 with spin–orbit coupling": 1.14}}, {"transition": "(0/-1)", "caution": "Some of these results are doubtful; see the notes after them.", "from_the_vacuum_eV": {"HSE06": -4.35, "screened hybrid": -4.31, "r²SCAN+rVV10": -4.39, "rev-vdW-DF2": -4.4, "r²SCAN+rVV10 with spin–orbit coupling": -4.38}, "above_the_valence_band_eV": {"HSE06": 0.86, "screened hybrid": 1.08, "r²SCAN+rVV10": 0.69, "rev-vdW-DF2": 0.68, "r²SCAN+rVV10 with spin–orbit coupling": 0.56}, "below_the_conduction_band_eV": {"HSE06": 0.71, "screened hybrid": 0.82, "r²SCAN+rVV10": 0.48, "rev-vdW-DF2": 0.43, "r²SCAN+rVV10 with spin–orbit coupling": 0.47}, "notes_on_the_results": {"caution": ["At the charge -1, r²SCAN+rVV10 has another shape or spin than HSE06, and rev-vdW-DF2 starts from that."]}}, {"transition": "(-1/-2)", "caution": "Some of these results are doubtful; see the notes after them.", "from_the_vacuum_eV": {"HSE06": -3.73, "screened hybrid": -3.8, "r²SCAN+rVV10": -3.77, "rev-vdW-DF2": -3.8, "r²SCAN+rVV10 with spin–orbit coupling": -3.75}, "above_the_valence_band_eV": {"HSE06": 1.48, "screened hybrid": 1.59, "r²SCAN+rVV10": 1.3, "rev-vdW-DF2": 1.28, "r²SCAN+rVV10 with spin–orbit coupling": 1.19}, "below_the_conduction_band_eV": {"HSE06": 0.09, "screened hybrid": 0.31, "r²SCAN+rVV10": -0.13, "rev-vdW-DF2": -0.18, "r²SCAN+rVV10 with spin–orbit coupling": -0.16}, "notes_on_the_results": {"caution": ["In HSE06 the perfect sheet's own level for trapped electrons is deeper than this one or within 0.2 eV of it, so in this step the defect holds them little better, if at all. At the charge -1, r²SCAN+rVV10 has another shape or spin than HSE06, and rev-vdW-DF2 starts from that."]}}], "agreement_of_the_methods": "HSE06, r²SCAN+rVV10 and rev-vdW-DF2 agree on the sign of the formation energy from the elements, and span 0.11 eV, or 3% of the largest. HSE06, screened hybrid, r²SCAN+rVV10 and rev-vdW-DF2 agree on its charge at mid-gap, though a level lies close to there. From the vacuum, the 4 functionals' (+1/0) levels span 0.03 eV, or 2% of HSE06's gap. From the vacuum, the 4 functionals' (0/-1) levels span 0.09 eV, or 6% of HSE06's gap. From the vacuum, the 4 functionals' (-1/-2) levels span 0.07 eV, or 4% of HSE06's gap.", "states": [{"charge": 1, "method": "HSE06", "net_spin_μB": 3, "structure": "One Be lies 1.34 Å sideways from a site of Mo, with 4 Te at 2.49 Å and 2 Mo at 2.54 Å. From it, that site's other neighbours are 2 Te at 3.60 Å. Of the host's atoms, these have drawn together: Te–Te from 3.57 to 2.73 Å.", "largest_moments_μB": ["Mo 0.64", "Mo 0.64", "Mo 0.35", "Mo 0.34", "Te 0.20", "Te 0.20", "Te 0.20"], "Bader_charges_e": ["Be +1.39"], "one_electron_levels_in_the_gap_eV": {"HSE06": ["1.12: up, empty, 70% on Mo, 29% on Te", "1.17: up, empty, 84% on Te, 15% on Mo", "1.27: up, empty, 61% on Mo, 37% on Te", "0.55: down, empty, 82% on Te, 14% on Mo", "0.87: down, empty, 71% on Mo, 27% on Te", "0.96: down, empty, 69% on Mo, 30% on Te", "1.24: down, empty, 84% on Te, 14% on Mo"], "r²SCAN+rVV10 with spin–orbit coupling": ["0.19: empty", "0.37: empty", "0.45: empty", "0.60: empty", "0.64: empty", "0.73: empty", "0.89: empty"]}, "charge_correction_eV": 0.66, "nearest_atoms": ["Be 0.00 -0.67 0.00", "Te 0.00 2.66 -1.36", "Te 0.00 2.66 1.36", "Te 1.79 -0.37 1.71", "Te -1.79 -0.37 1.71", "Te -1.79 -0.37 -1.71", "Te 1.79 -0.37 -1.71", "Mo -1.75 -2.52 0.00", "Mo 1.75 -2.52 0.00", "Te 0.00 -3.47 1.83", "Te 0.00 -3.47 -1.83", "Mo 3.65 0.64 0.00", "Mo -3.65 0.64 0.00", "Mo 1.92 3.97 0.00", "Mo -1.92 3.97 0.00"], "next_states_found": [{"higher_by_eV": {"HSE06": 0.0}, "net_spin_μB": 1, "structure": "One Be lies 1.35 Å sideways from a site of Mo, with 4 Te at 2.49 Å and 2 Mo at 2.54 Å. From it, that site's other neighbours are 2 Te at 3.61 Å. Of the host's atoms, these have drawn together: Te–Te from 3.57 to 2.73 Å."}, {"higher_by_eV": {"HSE06": 0.21}, "net_spin_μB": 3, "structure": "One Be lies 1.33 Å sideways from a site of Mo, with 4 Te at 2.47 (×3) and 2.49 Å and 2 Mo at 2.54 Å. From it, that site's other neighbours are 2 Te at 3.83 Å. Its moments are opposed (a broken-symmetry state), so this isn't a true gap between multiplets."}]}, {"charge": 0, "method": "HSE06", "net_spin_μB": 2, "structure": "One Be lies 1.24 Å sideways from a site of Mo, with 4 Te at 2.54 Å and 2 Mo at 2.58 Å. From it, that site's other neighbours are 2 Te at 3.46 Å. Of the host's atoms, these have drawn together: Te–Te from 3.57 to 2.72 Å.", "largest_moments_μB": ["Mo 0.71", "Mo 0.71", "Mo 0.35", "Mo 0.35", "Mo -0.16", "Mo 0.16", "Mo 0.16"], "Bader_charges_e": ["Be +1.42"], "one_electron_levels_in_the_gap_eV": {"HSE06": ["0.23: up, filled, 81% on Te, 15% on Mo", "1.15: up, empty, 69% on Mo, 29% on Te", "1.31 (×2): up, empty, 62% on Te, 36% on Mo", "0.22: down, filled, 80% on Te, 16% on Mo", "0.96: down, empty, 72% on Mo, 27% on Te", "1.10: down, empty, 68% on Mo, 30% on Te", "1.35: down, empty, 86% on Te, 13% on Mo"], "r²SCAN+rVV10 with spin–orbit coupling": ["0.12 (×2): filled", "0.46: empty", "0.57: empty", "0.71 (×2): empty", "0.78: empty", "0.95: empty"]}, "nearest_atoms": ["Be 0.00 -0.62 -0.01", "Te 0.00 2.56 -1.36", "Te 0.00 2.56 1.36", "Te -1.82 -0.42 -1.76", "Te 1.82 -0.41 -1.76", "Te -1.82 -0.41 1.75", "Te 1.82 -0.41 1.75", "Mo 1.73 -2.54 0.00", "Mo -1.73 -2.54 0.00", "Te 0.00 -3.49 -1.83", "Te 0.00 -3.49 1.83", "Mo 3.66 0.55 0.00", "Mo -3.66 0.55 0.00", "Mo -1.89 3.93 0.00", "Mo 1.89 3.93 0.00"], "next_states_found": [{"higher_by_eV": {"HSE06": 0.14}, "net_spin_μB": 4, "structure": "One Be lies 1.33 Å sideways from a site of Mo, with 4 Te at 2.48 Å and 2 Mo at 2.56 Å. From it, that site's other neighbours are 2 Te at 3.79 Å."}, {"higher_by_eV": {"HSE06": 0.17}, "net_spin_μB": 2, "structure": "One Be lies 1.32 Å sideways from a site of Mo, with 4 Te at 2.48 Å and 2 Mo at 2.56 Å. From it, that site's other neighbours are 2 Te at 3.78 and 3.81 Å."}]}, {"charge": -1, "method": "HSE06", "net_spin_μB": 1, "structure": "One Be lies 1.23 Å sideways from a site of Mo, with 4 Te at 2.52 (×2) and 2.54 (×2) Å and 2 Mo at 2.58 and 2.61 Å. From it, that site's other neighbours are 2 Te at 3.43 Å. Of the host's atoms, these have drawn together: Te–Te from 3.57 to 2.72 Å.", "largest_moments_μB": ["Mo 0.72", "Mo -0.68", "Mo 0.65", "Mo 0.44", "Mo -0.17", "Mo 0.16", "Mo 0.10"], "Bader_charges_e": ["Be +1.42"], "one_electron_levels_in_the_gap_eV": {"HSE06": ["0.22: up, filled, 66% on Mo, 33% on Te", "0.29: up, filled, 81% on Te, 15% on Mo", "1.21: up, empty, 63% on Mo, 34% on Te", "1.39: up, empty, 85% on Te, 14% on Mo", "0.28 (×2): down, filled, 56% on Te, 42% on Mo", "1.11: down, empty, 70% on Mo, 29% on Te", "1.43: down, empty, 86% on Te, 13% on Mo"], "r²SCAN+rVV10 with spin–orbit coupling": ["0.06: filled", "0.13: filled", "0.27 (×2): filled", "0.61: empty", "0.75 (×2): empty", "0.85: empty"]}, "charge_correction_eV": 0.63, "nearest_atoms": ["Be 0.00 -0.62 0.00", "Te -0.01 2.54 -1.36", "Te -0.01 2.54 1.36", "Te -1.80 -0.40 1.74", "Te -1.80 -0.40 -1.74", "Te 1.83 -0.42 1.76", "Te 1.83 -0.42 -1.76", "Mo 1.74 -2.53 0.00", "Mo -1.76 -2.54 0.00", "Te -0.01 -3.48 1.82", "Te -0.01 -3.48 -1.82", "Mo -3.68 0.57 0.00", "Mo 3.67 0.54 0.00", "Mo -1.91 3.90 0.00", "Mo 1.87 3.93 0.00"], "next_states_found": [{"higher_by_eV": {"HSE06": 0.05}, "net_spin_μB": 1, "structure": "One Be lies 0.27 Å along the normal and 1.27 Å sideways from a site of Mo, with 4 Te at 2.42 (×2) and 2.58 (×2) Å and 2 Mo at 2.59 Å. From it, that site's other neighbours are 2 Te at 3.49 and 3.98 Å. Its moments are opposed (a broken-symmetry state), so this isn't a true gap between multiplets."}, {"higher_by_eV": {"HSE06": 0.06}, "net_spin_μB": 1, "structure": "One Be lies 0.06 Å along the normal and 1.39 Å sideways from a site of Mo, with 4 Te at 2.46 (×2) and 2.50 (×2) Å and 2 Mo at 2.56 Å. From it, that site's other neighbours are 2 Te at 3.79 and 3.89 Å. Its moments are opposed (a broken-symmetry state), so this isn't a true gap between multiplets."}]}, {"charge": -2, "method": "HSE06", "net_spin_μB": 2, "structure": "One Be lies 1.26 Å sideways from a site of Mo, with 4 Te at 2.52 Å and 2 Mo at 2.62 Å. From it, that site's other neighbours are 2 Te at 3.65 and 3.68 Å.", "largest_moments_μB": ["Mo 0.78", "Mo 0.78", "Mo -0.52", "Mo -0.52", "Te 0.51", "Te 0.50", "Mo 0.18"], "Bader_charges_e": ["Be +1.43"], "one_electron_levels_in_the_gap_eV": {"HSE06": ["0.11 (×3): up, filled, 49% on Mo, 47% on Te", "0.35: up, filled, 66% on Mo, 32% on Te", "0.46: up, filled, 81% on Te, 14% on Mo", "0.09: down, filled, 66% on Mo, 28% on Te, 5% on Be", "0.23: down, filled, 69% on Mo, 30% on Te", "0.48: down, filled, 82% on Te, 14% on Mo", "1.29 (×2): down, empty, 64% on Te, 36% on Mo"], "r²SCAN+rVV10 with spin–orbit coupling": ["0.01 (×2): filled", "0.06: filled", "0.12: filled", "0.26 (×2): filled", "0.35 (×2): filled", "0.83 (×2): empty"]}, "charge_correction_eV": 2.63, "nearest_atoms": ["Be 0.00 -0.63 0.01", "Te 1.80 -0.40 1.76", "Te -1.80 -0.40 1.76", "Te -1.79 -0.40 -1.75", "Te 1.79 -0.40 -1.75", "Te 0.00 2.65 1.61", "Te 0.00 2.66 -1.64", "Mo -1.82 -2.51 0.00", "Mo 1.82 -2.51 0.00", "Te 0.00 -3.44 1.78", "Te 0.00 -3.44 -1.77", "Mo 3.66 0.58 0.00", "Mo -3.66 0.58 0.00", "Mo -1.78 3.84 0.00", "Mo 1.79 3.84 -0.01"], "next_states_found": [{"higher_by_eV": {"HSE06": 0.03}, "net_spin_μB": 2, "structure": "One Be lies 0.84 Å along the normal and 0.36 Å sideways from a site of Mo, with 4 Te at 2.36, 2.41 (×2) and 2.45 Å. From it, that site's other neighbours are 2 Te at 3.60 and 3.64 Å. The sheet bends by 0.2 Å across the cell. Its moments are opposed (a broken-symmetry state), so this isn't a true gap between multiplets."}, {"higher_by_eV": {"HSE06": 0.14}, "net_spin_μB": 0, "structure": "One Be lies 1.24 Å sideways from a site of Mo, with 4 Te at 2.51 (×2) and 2.53 (×2) Å and 2 Mo at 2.63 Å. From it, that site's other neighbours are 2 Te at 3.43 and 3.82 Å. Of the host's atoms, these have drawn together: Te–Te from 3.57 to 3.17 Å. Its moments are opposed (a broken-symmetry state), so this isn't a true gap between multiplets."}]}], "lowest_neutral_shapes_of_the_search": [{"method": "r²SCAN+rVV10, roughly, in the small cell", "above_the_lowest_eV": 0.0, "net_spin_μB": 0, "structure": "One Be lies 1.32 Å sideways from a site of Mo, with 4 Te at 2.45 (×2) and 2.57 (×2) Å and 2 Mo at 2.48 and 2.57 Å. From it, that site's other neighbours are 2 Te at 3.74 Å. Of the host's atoms, these have drawn together: Te–Te from 3.54 to 3.17 Å (×2)."}, {"method": "r²SCAN+rVV10, roughly, in the small cell", "above_the_lowest_eV": 0.16, "net_spin_μB": 2, "structure": "One Be lies 0.80 Å along the normal and 0.39 Å sideways from a site of Mo, with 4 Te at 2.35, 2.42, 2.44 and 2.51 Å. From it, that site's other neighbours are 2 Te at 3.51 and 3.67 Å."}, {"method": "r²SCAN+rVV10, roughly, in the small cell", "above_the_lowest_eV": 0.17, "net_spin_μB": 4, "structure": "One Be lies 1.35 Å sideways from a site of Mo, with 4 Te at 2.49 Å and 2 Mo at 2.55 and 2.57 Å. From it, that site's other neighbours are 2 Te at 3.82 Å."}, {"method": "r²SCAN+rVV10, roughly, in the small cell", "above_the_lowest_eV": 0.47, "net_spin_μB": 0, "structure": "One Be lies 1.26 Å along the normal from a site of Mo, with 3 Te at 2.30 (×2) and 2.35 Å. From it, that site's other neighbours are 3 Te at 3.47, 3.54 and 3.58 Å."}], "run_times": ["r²SCAN+rVV10 single point in our DFT code (36 atoms): 14 s on 4 vCPUs (AMD EPYC).", "r²SCAN+rVV10 rough relaxations of the search, up to eight in turn, in our DFT code, 25 runs (36 atoms): 61 to 1,360 s each on 4 vCPUs (AMD EPYC 9755).", "relaxations with a learned potential, and not DFT (36 atoms): 3 s on one shared H100.", "r²SCAN+rVV10 single point in our DFT code, 7 runs (108 atoms): 43 to 297 s each on 16 vCPUs (AMD EPYC, AMD EPYC 9755).", "r²SCAN+rVV10 relaxation in our DFT code, 28 runs (108 atoms): 153 to 1,029 s each on 16 vCPUs (AMD EPYC 9755, Intel Xeon 6975P-C, Intel Xeon Platinum 8488C).", "HSE06 single point in our DFT code (108 atoms): 14 s on one H100.", "HSE06 relaxation in our DFT code, 25 runs (108 atoms): 17 to 48 s each on one H100.", "HSE06 search for a lower electronic state in our DFT code, 7 runs (108 atoms): 53 to 61 s each on one H100.", "r²SCAN+rVV10 search for a lower electronic state in our DFT code, 12 runs (108 atoms): 582 to 3,026 s each on 16 vCPUs (AMD EPYC 9755, Intel Xeon 6975P-C).", "screened hybrid single point in our DFT code (108 atoms): 31 s on one H200.", "screened hybrid single point with a search for a lower electronic state in our DFT code, 5 runs (108 atoms): 138 to 207 s each on one H100.", "rev-vdW-DF2 single point in our DFT code (108 atoms): 26 s on 16 vCPUs (AMD EPYC).", "rev-vdW-DF2 relaxation with a search for a lower electronic state in our DFT code, 5 runs (108 atoms): 455 to 636 s each on 16 vCPUs (AMD EPYC 9755).", "r²SCAN+rVV10 spin–orbit single point in our DFT code (108 atoms): 15 s on one H200.", "r²SCAN+rVV10 spin–orbit single point with a search for a lower electronic state in our DFT code, 5 runs (108 atoms): 62 to 90 s each on one H100."]}